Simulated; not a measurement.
{"formula": "Ba3Pd8Au", "space_group": "R3m", "property": "Mössbauer parameters", "of": {"nucleus": "197Au"}, "method": {"name": "r²SCAN", "program": "dft", "known_error": "Those of linear gold(I) were 11 to 38% too small, and those of square-planar gold(III) up to 1.9 mm/s off, most of all where the measured one is near zero."}, "notes": ["Spin–orbit coupling is left out, which can move the gradients at and beside Au. In our tests it moved some heavy elements' by next to nothing, and Bi's in Bi₂Se₃ by over half."], "values": {"sites": {"Au": {"isomer_shift_mm_per_s": null, "quadrupole_splitting_mm_per_s": -0.56, "Vzz_1e21_V_per_m2": -5.32, "asymmetry": 0, "Vzz_axis": "along c"}}}, "structure": {"cell": {"a": 5.617, "c": 27.114}, "sites": [["Ba", "3a", 0, 0, 0], ["Ba", "3a", 0, 0, 0.1293], ["Ba", "3a", 0, 0, 0.5167], ["Pd", "3a", 0, 0, 0.3166], ["Pd", "3a", 0, 0, 0.8175], ["Pd", "9b", 0.1663, 0.8337, 0.9024], ["Pd", "9b", 0.1664, 0.8336, 0.3991], ["Au", "3a", 0, 0, 0.6441]], "relaxed_in": "r²SCAN", "starting_structure": "a calculated one from the Alexandria database"}, "ground_state": {"method": "r²SCAN", "program": "dft", "energy_above_hull_meV_per_atom": 83, "magnetic_order": "none"}, "notes_on_the_results": {"notes": ["The parameters are for atoms at rest. Velocities are for the γ ray of 77.3 keV. The splitting has the sign of eQVzz, for the ground level's tabulated quadrupole moment Q of +547 mb (Stone, IAEA, INDC(NDS)-0833, 2021).", "At Au the isomer shift comes out as +2.00 mm/s.", "By Löwdin's projections in the DFT code, Au's d orbitals hold 9.76 electrons, and dxy + dx²−y² − (dxz + dyz)/2 − dz² is +0.01, with z along the axis of Vzz. These counts move charge from anions to cations, so they compare only between sites with like neighbours, and to about 0.03 electron. A positive imbalance makes Vzz more positive, but uneven p orbitals, which aren't counted, often outweigh it.", "The isomer shift is against a source in Pt, from the density at the nucleus by a straight line that is fitted to the measured shifts of 12 sites. It misses those by nearly a fifth of their range, so the shift isn't given as a value."]}, "run_times": {"this_property": ["r²SCAN single point with electric field gradients (12 atoms, 864 k-points): 69 s on 4 vCPUs (Intel Xeon).", "r²SCAN single point with electric field gradients on a coarser k-mesh as a check (12 atoms, 392 k-points): 76 s on 4 vCPUs (Intel Xeon).", "r²SCAN single point (12 atoms, 392 k-points): 42 s on 4 vCPUs (AMD EPYC).", "Together these used 12 vCPU-minutes."]}}